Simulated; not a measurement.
{"formula": "SrP2", "space_group": "P2_1/c", "property": "Seebeck coefficient against doping and temperature", "of": {"carriers": "electrons"}, "method": {"name": "Boltzmann equation at a constant relaxation time, on r²SCAN's bands with spin–orbit coupling", "program": "The DFT code and BoltzTraP2 26.3.1", "known_error": "In our only tests with gaps over 1 eV in r²SCAN, on three oxides and TiCoSb, whose gaps reach 2.2 eV, it fell short of all 14 measured coefficients, typically by a third. Our checks add no k-points between the lines that a note describes, so a value can occasionally be off by several times what they show, above all where many bands cross near an edge, as in a supercell."}, "notes": ["Each mass is that of one parabolic band with as many electrons and the same conductivity or Seebeck coefficient. Those are of the electrons alone, and count the undoped crystal's own among them.", "The values without an axis are for grains of all orientations side by side. In so low a symmetry the axes are the conductivity's principal ones, which are found anew at each doping and temperature.", "While one sign of carrier conducts, the coefficient depends on how the relaxation time changes with energy, and not on its length. The second set of values has scattering in proportion to the density of states, which in doped crystals missed measurements by more, nearly always falling short, and sometimes had the wrong sign.", "Doping only moves the Fermi level in the static crystal's bands, which is crude at 10²¹ per cm³. Phonon drag and polarons are left out, and whether the crystal can be so doped or so heated isn't calculated."], "caution": "Some of these results are doubtful; see the notes after them.", "structure": {"cell": {"a": 6.152, "b": 11.947, "c": 7.499, "beta": 126.8}, "sites": [["Sr", "2a", 0, 0, 0], ["Sr", "4e", 0.2907, 0.1667, 0.6869], ["P", "4e", 0.1609, 0.6932, 0.3326], ["P", "4e", 0.2912, 0.6319, 0.9345], ["P", "4e", 0.4309, 0.6017, 0.2831]], "relaxed_in": "r²SCAN", "starting_structure": "a calculated one from the Materials Project"}, "values": {"net_doping_per_cm3": [1e+18, 1e+19, 1e+20, 1e+21], "seebeck_coefficient_microvolt_per_K": {"300 K": [-437, -244, -92, -51], "600 K": [-552, -357, -186, -90], "900 K": [-591, -443, -259, -122]}, "seebeck_coefficient_with_scattering_by_density_of_states_microvolt_per_K": {"300 K": [-387, -195, -27, 3], "600 K": [-469, -272, -88, 1], "900 K": [-512, -335, -146, -16]}, "seebeck_coefficient_by_axis_microvolt_per_K": {"best conducting": {"300 K": [-433, -239, -78, -54], "600 K": [-535, -339, -166, -87], "900 K": [-578, -423, -240, -115]}, "second": {"300 K": [-441, -250, -112, -55], "600 K": [-577, -382, -212, -97], "900 K": [-625, -467, -280, -126]}, "third": {"300 K": [-444, -252, -112, null], "600 K": [-573, -378, -205, -87], "900 K": [-582, -461, -275, -130]}}, "conductivity_over_relaxation_time_1e18_per_ohm_m_s": {"300 K": [0.05, 0.5, 4.4, 24], "600 K": [0.041, 0.4, 3.6, 22], "900 K": [0.033, 0.31, 2.8, 20]}, "conductivity_over_relaxation_time_by_axis_1e18_per_ohm_m_s": {"best conducting": {"300 K": [0.094, 0.93, 7.6, 31], "600 K": [0.07, 0.69, 5.8, 29], "900 K": [0.052, 0.48, 4.3, 27]}, "second": {"300 K": [0.03, 0.3, 2.9, 22], "600 K": [0.028, 0.27, 2.6, 20], "900 K": [0.025, 0.23, 2.3, 18]}, "third": {"300 K": [0.027, 0.27, 2.6, 18], "600 K": [0.025, 0.25, 2.3, 16], "900 K": [0.022, 0.2, 2.0, 15]}}, "undoped_seebeck_coefficient_microvolt_per_K": {"600 K": -199, "900 K": -137}, "undoped_seebeck_coefficient_with_scattering_by_density_of_states_microvolt_per_K": {"600 K": -578, "900 K": -354}, "undoped_seebeck_coefficient_by_axis_microvolt_per_K": {"best conducting": {"600 K": -251, "900 K": -152}, "second": {"600 K": 83, "900 K": null}, "third": {"600 K": -421, "900 K": -318}}, "undoped_conductivity_over_relaxation_time_1e18_per_ohm_m_s": {"600 K": 0.00022, "900 K": 0.011}, "undoped_conductivity_over_relaxation_time_by_axis_1e18_per_ohm_m_s": {"best conducting": {"600 K": 0.00035, "900 K": 0.017}, "second": {"600 K": 0.00017, "900 K": 0.0093}, "third": {"600 K": 0.00013, "900 K": 0.0076}}, "undoped_carriers_of_each_sign_per_cm3": {"600 K": 3200000000000000.0, "900 K": 2.2e+17}, "fermi_level_above_the_conduction_band_bottom_eV": {"300 K": [-0.07, 0.0, 0.11, 0.29], "600 K": [-0.2, -0.08, 0.06, 0.27], "900 K": [-0.37, -0.19, 0.0, 0.24]}, "conductivity_mass_in_electron_masses": {"300 K": [0.56, 0.56, 0.64, 1.2], "600 K": [0.69, 0.7, 0.79, 1.3], "900 K": [0.91, 0.92, 0.99, 1.4]}, "seebeck_mass_in_electron_masses": {"300 K": [0.64, 0.64, 0.7, 1.7], "600 K": [0.79, 0.8, 0.91, 1.6], "900 K": [1.0, 1.0, 1.1, 1.5]}, "highest_power_factor_over_relaxation_time_1e10_W_per_m_K2_s": {"300 K": 6.1, "600 K": 18, "900 K": 30}, "doping_at_that_power_factor_per_cm3": {"300 K": 1e+21, "600 K": 9e+20, "900 K": 8e+20}, "seebeck_coefficient_at_that_power_factor_microvolt_per_K": {"300 K": -51, "600 K": -96, "900 K": -134}, "with_a_coefficient_of_at_least_100_microvolt_per_K": {"highest_power_factor_over_relaxation_time_1e10_W_per_m_K2_s": {"300 K": 3.8, "600 K": 18}, "doping_at_that_power_factor_per_cm3": {"300 K": 4e+19, "600 K": 7e+20}, "seebeck_coefficient_at_that_power_factor_microvolt_per_K": {"300 K": -134, "600 K": -101}}, "gap_of_these_bands_eV": 1.04}, "ground_state": {"method": "r²SCAN", "program": "dft", "energy_above_hull_meV_per_atom": 0, "magnetic_order": "none"}, "notes_on_the_results": {"notes": ["The undoped crystal's own electrons and holes change the coefficient by 10 μV/K or more up to 10¹⁸ per cm³ at 900 K, and the second set's often at heavier doping and lower temperature too. Those values hang on the gap, and on giving electrons and holes the same relaxation time. r²SCAN usually makes a gap too narrow. HSE06 gives these bands a gap of 1.44 eV.", "The bands have a gap of 1.04 eV, against a gap of 1.05 eV without spin–orbit coupling.", "Within 0.3 eV of their bottom, the conduction bands have minima at Γ (one valley), at a point near k = (0.18, 0, −0.28) (2 valleys, 0.16 eV higher) and at a point near k = (0.08, 0, −0.13) (2 valleys, 0.23 eV higher). Here k is in the reciprocal axes of the conventional cell. Valleys with a barrier of under 15 meV between them count as one. Where two bands cross, the interpolation can make the crossing look like a valley.", "The sums count the calculated bands' states within 1.2 eV of the band edges, with BoltzTraP2's limit on the Fermi function's argument (fd._FD_XMAX) set to 60. For the second set, our script finds the mean squared velocity at each energy in bins of 0.005 meV, on up to eight randomly shifted k-meshes.", "BoltzTraP2 interpolated the bands from 534 k-points that symmetry leaves distinct, and misses further points near the edges by about 3 meV. The crystal's lattice planes lie up to 11.9 Å apart, so each k-point near a band edge was put on a line of 12 across the zone, at right angles to those planes. As a check, the sums were repeated with lines of half as many, and with a Fourier series that is smoother from one line to the next, each time with other random shifts. That changes the given tables of Seebeck coefficients and conductivities by 5% or less, with a coefficient's size taken as at least 86 μV/K and at most 500. Any that it changes by over 5%, or doesn't give, is null, as is an axis's coefficient wherever its conductivity is. So is any mass or power factor that rests on one, or itself changes by over 10%, or whose best doping isn't settled.", "The undoped values hang on the gap, and the coefficient above all on the assumption that electrons and holes have the same relaxation time. At 600 K they hold only for a perfect crystal, since a real one's defects can outnumber so few carriers. At 300 K so few carriers cross the gap that they aren't given.", "The highest power factor is sought among the dopings of 10¹⁷ to 10²¹ per cm³ that give the coefficient the carriers' own sign, and leave the Fermi level within 0.5 eV of the gap. At 300 K it is still rising at one of those limits. At 300 and 600 K its coefficient is under 100 μV/K in size, so the carriers' own conduction of heat would leave a poor thermoelectric.", "The remaining notes are on the crystal's structure and ground state.", "At its size, the gap in r²SCAN is typically 20 to 40% too narrow, by our tests, and can be under half the real one."]}, "run_times": {"this_property": ["r²SCAN+SOC single point with band energies, 5 runs (18 atoms, 20 k-points): from 32 s (bands at 38 k-points) to 1.8 min (bands at 156 k-points) on 16 vCPUs, summing to 6.2 min.", "BoltzTraP2, band interpolation and Boltzmann transport, 3 runs (18 atoms, 12 bands): from 14 s (389 irreducible k-points) to 15 s (534 irreducible k-points) on 4 vCPUs (AMD EPYC), summing to 43 s.", "BoltzTraP2, band interpolation and search for valleys (18 atoms, 12 bands, 228 irreducible k-points): 4 s on 4 vCPUs (AMD EPYC).", "Together these used 1.7 vCPU-hours."]}}